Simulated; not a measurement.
{"formula": "Ba2MgZn3Si4", "space_group": "P-4m2", "property": "electric field gradients and quadrupole couplings", "method": {"name": "r²SCAN", "program": "dft", "known_error": "In our tests on 74 crystals, 83 quadrupole couplings of various elements lay typically 10% from the measured ones, and within 25% four times in five, though small ones can be far off."}, "notes": ["The gradients are for atoms at rest. Vzz is the tensor's principal value of largest size. A coupling is the size of eQVzz/h, for the isotope's tabulated quadrupole moment Q (Stone, IAEA, INDC(NDS)-0833, 2021). A site's number counts its element's sites in the structure's order."], "caution": "Some of these results are doubtful; see the notes after them.", "structure": {"cell": {"a": 4.446, "c": 10.802}, "sites": [["Ba", "2g", 0, 0.5, 0.2558], ["Mg", "1a", 0, 0, 0], ["Zn", "1b", 0.5, 0.5, 0], ["Zn", "2g", 0, 0.5, 0.6255], ["Si", "1c", 0.5, 0.5, 0.5], ["Si", "1d", 0, 0, 0.5], ["Si", "2g", 0, 0.5, 0.862]], "relaxed_in": "r²SCAN", "starting_structure": "a calculated one from the Alexandria database"}, "values": {"sites": {"Ba": {"Vzz_1e21_V_per_m2": 4.99, "asymmetry": 0.24, "isotope": "137Ba", "quadrupole_coupling_size_MHz": 28.5, "highest_NQR_line_MHz": 14.4}, "Mg": {"Vzz_1e21_V_per_m2": -0.77, "asymmetry": 0.0, "isotope": "25Mg", "quadrupole_coupling_size_MHz": 3.73, "highest_NQR_line_MHz": 1.12}, "Zn1": {"Vzz_1e21_V_per_m2": -0.93, "asymmetry": 0.0, "Vzz_axis": "along c", "isotope": "67Zn", "quadrupole_coupling_size_MHz": 2.74, "highest_NQR_line_MHz": 0.821}, "Zn2": {"Vzz_1e21_V_per_m2": -1.98, "asymmetry": 0.08, "Vzz_axis": "along c (towards a neighbouring Si)", "isotope": "67Zn", "quadrupole_coupling_size_MHz": 5.83, "highest_NQR_line_MHz": 1.75}, "Si1": {"Vzz_1e21_V_per_m2": -6.06, "asymmetry": 0.0}, "Si2": {"Vzz_1e21_V_per_m2": -6.28, "asymmetry": 0.0}, "Si3": {"Vzz_1e21_V_per_m2": -2.85, "asymmetry": 0.21}}}, "ground_state": {"method": "r²SCAN", "program": "dft", "energy_above_hull_meV_per_atom": 53, "magnetic_order": "none"}, "notes_on_the_results": {"notes": ["At Ba, Mg, Si1, Si2 and Si3, a coarser mesh of k-points may change the gradient by up to a quarter, or by 0.04 × 10²¹ V/m² where it is small."]}, "run_times": {"this_property": ["r²SCAN single point with electric field gradients (10 atoms, 1,960 k-points): 21 s on 16 vCPUs (AMD EPYC).", "r²SCAN single point with electric field gradients (10 atoms, 864 k-points): 30 s on 4 vCPUs (AMD EPYC).", "Together these used 7.6 vCPU-minutes."]}}